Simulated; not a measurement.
{"formula": "Li2Tl2Se3S", "space_group": "C2", "property": "spin–orbit splittings at the band edges", "method": {"name": "r²SCAN with spin–orbit coupling", "program": "dft", "known_error": "In our tests on 11 semiconductors with no atom heavier than tellurium, r²SCAN's split-off energies were typically 5% under the measured ones (in Carrier and Wei, arXiv:cond-mat/0403409), while its gaps are usually too narrow, and its spin splittings have had only one test against measurement (Sakano et al., arXiv:1205.3005)."}, "notes": ["The bands, and so the gap, were made self-consistent with spin–orbit coupling, with no atom moved.", "Coordinates of k are in the reciprocal axes of the conventional cell.", "The remaining notes are on the crystal's structure and ground state.", "The gap in r²SCAN+rVV10 is typically 20 to 30% too narrow, by our tests."], "values": {"r²SCAN_gap_without_the_coupling_eV": 1.23, "r²SCAN_gap_with_the_coupling_eV": 1.17, "valence_top_at": "near k = (0.01, 0, 0.01)", "conduction_bottom_at": "Γ", "valence_split_off_energy_eV": 0.31, "valence_spin_splitting_meV": 5, "valence_spin_splitting_coefficient_α_eV_Å": 0.31, "conduction_spin_splitting_meV": 0, "conduction_spin_splitting_coefficient_α_eV_Å": 0.24}, "structure": {"cell": {"a": 13.206, "b": 5.95, "c": 5.856, "beta": 116.01}, "sites": [["Li", "4c", 0.1175, 0, 0.8524], ["Tl", "4c", 0.1254, 0.4847, 0.3775], ["Se", "2a", 0, 0.7581, 0], ["Se", "4c", 0.2499, 0.7366, 0.7774], ["S", "2b", 0, 0.231, 0.5]], "relaxed_in": "r²SCAN+rVV10", "starting_structure": "a calculated one from the Open Quantum Materials Database"}, "ground_state": {"method": "r²SCAN+rVV10", "program": "dft", "energy_above_hull_meV_per_atom": 26, "magnetic_order": "none"}, "notes_on_the_results": {"notes": ["Without the coupling, the valence edge at Γ has three levels within 160 meV. With it, the second pair of levels there lies 92 meV lower than the first, and the third 373 meV lower. That fits one threefold level which the crystal field has split, with a split-off energy of 307 meV, though the levels' orbitals weren't examined.", "Without the coupling, the conduction edge isn't a threefold level that lies clear of the other bands, so it gets no split-off energy.", "Spins at the valence edge: the band's two branches lie 4.8 meV apart. The edge lies 0.019 Å⁻¹ from Γ, where time reversal makes them meet, and 1.5 meV higher than the band there. Near Γ they part by 2αk, with a linear coefficient α of 0.31 eV Å along [3 0 −2], 0.13 roughly along [1 0 3], and 0.07 at right angles to both. The edge's offset is partly in a direction with less splitting, and parts the levels only as 0.008 Å⁻¹ would at the largest α. The spins keep mostly to one axis, roughly along [1 0 3]. Their component along it makes up 91% of their squared length, with each direction of k weighted by its splitting squared. But the spin–orbit field that splits the branches keeps less to one axis than the spins do, since they follow it more fully along some axes than along others. The field's share, which is the largest α² over the sum of α² along α's three principal axes, is 81%, and counts as the overall share. Rashba's pattern makes up 70% of the spins' squared length, with the same weights.", "Spins at the conduction edge: the band's two branches lie within 1 meV of each other. Near Γ they part by 2αk, with a linear coefficient α of 0.24 eV Å along [3 0 −2], 0.13 roughly along [1 0 3], and 0.08 at right angles to both. The spins mix Rashba's pattern with a radial one. Their component along any one axis makes up at most 71% of their squared length, with each direction of k weighted by its splitting squared. Rashba's pattern makes up 81% of the spins' squared length, with the same weights."]}, "run_times": {"this_property": ["r²SCAN single point, 2 runs (8 atoms): 16 s (48 k-points) and 37 s (200 k-points) on 4 vCPUs (Intel Xeon).", "r²SCAN single point with band energies, 2 runs (8 atoms, 48 k-points): 11 s (bands at 5 k-points) and 33 s (bands at 106 k-points) on 4 vCPUs (Intel Xeon).", "r²SCAN+SOC single point with band energies (8 atoms, 48 k-points, with a search for the band edges over many further k-points): 38 s on 16 vCPUs (Intel Xeon).", "Together these used 17 vCPU-minutes."]}}